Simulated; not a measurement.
{"formula": "Ca2HfTiP4", "space_group": "P2/m", "property": "Bader charges", "method": {"name": "r²SCAN, with Bader's analysis of the density", "program": "our DFT code", "known_error": "In our tests on over 100 crystals, our DFT code's and VASP's mean charges of an element differed by 0.01 e in the median, and by about 0.3 e at most, in perchlorates, where our DFT code's match a calculation with all the electrons."}, "notes": ["A Bader charge is not an oxidation state: in a salt it's usually smaller, and in an alloy it also counts how the atoms share the space.", "Our own script averages the atoms' charges, and gives any maximum of the density on a bond between two like atoms of a non-metal or metalloid to those atoms.", "Electrons between the atoms, as in an electride, count as an atom's unless the density has a maximum there.", "The values leave out spin–orbit coupling."], "values": {"mean_charges_e": {"Ca": 1.41, "Hf": 1.95, "Ti": 1.67, "P": -1.61}, "mean_basin_volumes_Å3": {"Ca": 13.1, "Hf": 13.2, "Ti": 10.2, "P": 27.9}}, "structure": {"cell": {"a": 6.531, "b": 3.771, "c": 6.903, "beta": 108.4}, "sites": [["Ca", "1a", 0, 0, 0], ["Ca", "1e", 0.5, 0.5, 0], ["Hf", "1f", 0, 0.5, 0.5], ["Ti", "1g", 0.5, 0, 0.5], ["P", "2m", 0.2464, 0, 0.7189], ["P", "2n", 0.2687, 0.5, 0.2858]], "relaxed_in": "r²SCAN", "starting_structure": "a calculated one from the Alexandria database"}, "ground_state": {"method": "r²SCAN", "program": "our DFT code", "energy_above_hull_meV_per_atom": 31, "magnetic_order": "none"}, "run_times": {"this_property": ["Our DFT code, r²SCAN single point with Bader charges (8 atoms, 560 k-points): 14 s on 16 vCPUs (AMD EPYC)."]}}